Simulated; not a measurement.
{"formula": "Cu2HgGeS4", "space_group": "Pmn2_1", "property": "point defect", "of": {"defect": "Ge vacancy"}, "method": {"name": "HSE06 supercell at one k-point, with the atoms held where r²SCAN left them after a search in PBEsol, and corrected for its size", "program": "VASP 6.6.1, with our DFT code for the band gap and the permittivities, and pydefect 0.10.1 for the correction", "known_error": "This sort of defect wasn't checked systematically, but donors' levels deeper than 0.1 eV were 0.3 eV from measured ones on average, and anion vacancies' 0.5 eV."}, "notes": ["Charges from +2 to −4 were calculated, in a supercell of 64 atoms whose images lie 11.9 Å apart. There, at one mean-value k-point, away from Γ, VASP relaxed 43 defect structures with PBEsol, and then, with r²SCAN, the best at each charge that the defect held. A relaxation stops, often at its first step in the second functional, once it is predicted to gain under 4 meV more in the first or 8 meV in the second, and that gain is counted. One that runs out of steps may have up to 50 meV left. The size correction (after Kumagai and Oba) uses a static permittivity of 11.6 to 15.2 by axis, from our DFT code's perturbation theory with r²SCAN. That functional gives this crystal a direct gap of only 0.36 eV, so the permittivity is a rough one, from a coarse k-mesh that avoids the points of high symmetry.", "At a charge of −2 or above, the vacancy's holes can bond the anions around it in many ways. So further starting structures brought those anions together, or moved one towards the empty site. The most promising new structures, if any, were also relaxed in r²SCAN, and count where it finds them clearly lower. A still lower one isn't ruled out.", "The remaining notes are on the crystal's structure and ground state.", "r²SCAN puts Cu's and Ag's filled d levels too high, so such a compound's gap is typically 0.6 to 1.1 eV too narrow, and can close."], "caution": "Some of these results are doubtful; see the notes after them.", "structure": {"cell": {"a": 7.704, "b": 6.544, "c": 6.316}, "sites": [["Cu", "4b", 0.2495, 0.1698, 0], ["Hg", "2a", 0, 0.3448, 0.4947], ["Ge", "2a", 0, 0.6776, 0.0033], ["S", "2a", 0, 0.3432, 0.091], ["S", "2a", 0, 0.7088, 0.6479], ["S", "4b", 0.2297, 0.8446, 0.1382]], "relaxed_in": "r²SCAN", "starting_structure": "a calculated one from the Materials Project"}, "values": {"host_band_gap_eV": 1.19, "stable_charges": [2, 0, -2], "further_charges_may_be_stable": true, "transition_levels": [{"charges": "+2/0", "above_valence_band_eV": 0.57, "below_conduction_band_eV": 0.61}, {"charges": "0/-2", "above_valence_band_eV": 0.73, "below_conduction_band_eV": 0.46}]}, "ground_state": {"method": "r²SCAN", "program": "our DFT code", "energy_above_hull_meV_per_atom": 1, "magnetic_order": "none"}, "notes_on_the_results": {"notes": ["VASP then ran HSE06 on seven of the defect's structures and on the perfect cell, with the atoms held. Those are the states that were stable in r²SCAN or might become so, and the hybrid hasn't tested any other charge. The valence-band top is the perfect cell's highest level, moved by r²SCAN's step from its k-point to the true top, and the gap of 1.2 eV is HSE06's by our DFT code. These values leave out spin–orbit coupling, which narrows the ground state's gap by 0.02 eV.", "As the Fermi level rises through the gap, the defect's charge goes from +2 to 0, then −2. (+2/0) lies 0.57 eV above the valence-band top and 0.61 eV below the conduction-band bottom. It takes more than one electron at once, but there the charge +1 lies 0.07 eV higher, so near that a negative U isn't shown. (0/−2) lies 0.73 eV above the valence-band top and 0.46 eV below the conduction-band bottom. It takes more than one electron at once, but there the charge −1 lies 0.05 eV higher, so near that a negative U isn't shown.", "Counting from the valence-band top, the study from r²SCAN's energies, in the same gap, has (+2/0) at 0.35 eV; (0/−3) at 0.88 eV. Not all of that study's levels are settled.", "At a charge of −2, its 4 nearest S (at first 2.25 Å away) move by 0.1 to 0.6 Å inwards, and two S have formed a bond of 2.11 Å. At a charge of 0, one S atom nearby moves 2.3 Å, into the empty site, and then has 3 S at 2.07 to 2.52 Å. At a charge of +2, one S atom nearby moves 2.2 Å, into the empty site, and then has 3 S at 2.13 to 2.20 Å.", "At a charge of 0 and +2 it has in effect become S on Ge's site beside a vacancy of S. No barrier to that change was calculated, so a plain vacancy may persist, with other levels. Only the nearest neighbours are listed, so longer bonds may be left out.", "The closed shell at a charge of −4 didn't come out stable, but may be, since in r²SCAN the size correction and the valence-band top's move to HSE06's come to over two thirds of its level's height.", "The study in r²SCAN has these doubts, which the hybrid hasn't tested. With the Fermi level at the conduction-band bottom, Cu on Ge's site and a distant vacancy of Cu together cost 1.7 eV less, so there this vacancy may turn into such a pair.", "Another form of this crystal is 2 meV per atom lower, so this one may be unstable to a distortion that this supercell can't hold."]}, "run_times": {"this_property": ["Our DFT code, r²SCAN single point (16 atoms, 36 k-points): 14 s on 4 vCPUs (AMD EPYC).", "Our DFT code, HSE06 single point with band energies (16 atoms, 54 k-points, bands at 1 k-point): 3.7 min on 16 vCPUs (AMD EPYC).", "Our DFT code, r²SCAN single point with band energies (16 atoms, 64 k-points, bands at 4 k-points): 24 s on 4 vCPUs (AMD EPYC).", "Our DFT code, r²SCAN DFPT permittivity and Born charges with their ground state (16 atoms, 36 k-points): 5.1 min on 16 vCPUs (AMD EPYC).", "Our DFT code, r²SCAN DFPT Γ-point phonons with their ground state (16 atoms, 36 k-points): 39 min on 16 vCPUs (AMD EPYC).", "pydefect, finite-size charge corrections, 52 runs: 1 to 3 s each on 4 vCPUs, summing to 1.9 min.", "Its runs, timed or not, include those on the perfect crystal, and the semilocal search for the defect's structures."]}}